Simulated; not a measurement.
{"formula": "Sr3TiVO7", "space_group": "I4mm", "property": "vacancy", "of": {"defect": "Sr vacancy", "site": ["Sr", "2a", 0, 0, 0.365], "charge": 0}, "method": {"name": "r²SCAN+U (U = 1.4 eV on Ti and 1 eV on V) supercell, relaxed in a fixed cell", "program": "dft", "known_error": ""}, "notes": ["It is in an antiferromagnetic supercell of 96 atoms that repeats every 11.1 Å.", "In the compound the chemical potential of Sr is at most its element's, and wherever it is lower, the vacancy costs less by as much.", "Only the neutral defect was calculated, though in a crystal with a gap a charged one may cost less.", "An element's sites are numbered in the order in which the structure lists them.", "The remaining notes are on the crystal's structure and ground state.", "r²SCAN+U can choose the wrong magnetic order, or give one to a crystal that really has none.", "A U can give moments to a compound with one d electron that really has none, as it does the metal SrVO₃, and VO₂, whose ions really pair."], "caution": "Some of these results are doubtful; see the notes after them.", "structure": {"cell": {"a": 3.911, "c": 20.034}, "sites": [["Sr", "2a", 0, 0, 0], ["Sr", "2a", 0, 0, 0.1766], ["Sr", "2a", 0, 0, 0.365], ["Ti", "2a", 0, 0, 0.7778], ["V", "2a", 0, 0, 0.5828], ["O", "2a", 0, 0, 0.4893], ["O", "2a", 0, 0, 0.6779], ["O", "2a", 0, 0, 0.8747], ["O", "4b", 0, 0.5, 0.0844], ["O", "4b", 0, 0.5, 0.276]], "relaxed_in": "r²SCAN+U (U = 1.4 eV on Ti and 1 eV on V)", "starting_structure": "a calculated one, made by putting other elements into a structure from the Materials Project or the Crystallography Open Database and relaxing it with the learned potential PET-OMat"}, "values": {"formation_energy_with_its_atom_put_in_its_element_eV": 5.01, "element_as": "fcc Sr (space group Fm-3m, ferromagnetic in r²SCAN, unlike the real metal; the moments lower that metal by about 8 meV per Sr atom)", "change_of_net_moment_muB": 0.0}, "ground_state": {"method": "r²SCAN+U", "program": "dft", "energy_above_hull_meV_per_atom": 4, "magnetic_order": "antiferromagnetic", "kind_of_order_is_decided_in_this_method": false}, "notes_on_the_results": {"notes": ["Those differ slightly, which adds to the error of any difference between the runs, and can by itself fail a check.", "Of the sites that DFT relaxed, the cheapest is Sr3.", "Relaxing moves the nearest atoms: 9 O by 0.04 to 0.20 Å outwards.", "The crystal's gap in r²SCAN+U is 0.70 eV, and the vacancy leaves no level deep in it, and no free electrons or holes. Its empty levels lie down to about 0.2 eV under the conduction band.", "If Sr's charge in the crystal is +2, as was assumed, its vacancy leaves two holes. A U can hold them on single atoms, so relaxations were started with them on chosen atoms, and with none chosen. In the lowest, they go mainly to 1 V at 4.4 Å and 1 V at 5.9 Å from the empty site. The moment within those atoms' spheres is 0.0 μB, against 0.8 in the crystal. Of the three starts, one ended in that state. The start on 2 V at 5.9 Å ended with them on 2 V at 5.9 Å, 0.12 eV higher, and with a net moment of 2.0 μB in the cell against the lowest's 0.0. The start with none chosen ended with them partly on 1 V at 4.4 Å and 2 V at 5.9 Å, 0.13 eV higher. No start put a lone hole on a single anion. Other placements may be lower.", "The vacancy is set against the supercell relaxed without it, which lies 0.13 eV under the undistorted crystal. A learned potential (PET-OMat) gave DFT its first guesses, and found no other low minimum by pushing the atoms around this vacancy. Two further starting structures for DFT, on one of the sites, had a new bond between two of the vacancy's anions. Those gave no clearly lower form. Also relaxed: Sr1, 0.36 eV higher (its largest move is O's 0.17 Å); Sr2, 1.14 eV higher (its largest move is V's 0.13 Å).", "The remaining notes are on the crystal's structure and ground state.", "The magnetic order is undecided, since a last start reached a state below the one that is given, and no other orders were tried there.", "Relaxed from bonds that are long and short in turn from ion to ion, which the starting structure's symmetry forbids, the crystal reaches a state with parallel spins that lies 23 meV per V below the state that is given, with a gap of about 0.6 eV. That shifts atoms by up to 0.06 Å, and the gain includes any tilts or other moves that come with it. So it would distort, and the values are the undistorted crystal's."]}, "run_times": {"this_property": ["The learned potential PET-OMat, relaxations of a supercell with a vacancy (95 atoms, 3 defect positions): 91 s on 16 vCPUs (AMD EPYC).", "r²SCAN+U relaxation in a fixed cell, 19 runs (8 k-points, spin-polarised): from 2.0 min (95 atoms, 7 steps) to 12 min (95 atoms, 16 steps) on 16 vCPUs (AMD EPYC), summing to 1.7 h.", "r²SCAN+U single point (24 atoms, 32 k-points, spin-polarised): 42 s on 4 vCPUs (AMD EPYC).", "r²SCAN+U single point, 3 runs (spin-polarised): from 69 s (24 atoms, 192 k-points) to 7.5 min (95 atoms, 48 k-points) on 16 vCPUs (AMD EPYC), summing to 16 min.", "r²SCAN+U single point, with its SCF unconverged (96 atoms, 48 k-points, spin-polarised): 55 min on 32 vCPUs (AMD EPYC).", "r²SCAN+U single point (96 atoms, 48 k-points, spin-polarised): 2.2 h on 32 vCPUs (Intel Xeon).", "Together these used 131 vCPU-hours.", "Its runs, timed or not, include those on the perfect crystal, but not any shared ones behind its element's energy."]}}